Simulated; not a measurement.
{"formula": "AgTaO3", "space_group": "R-3c", "property": "point defect", "of": {"defect": "W on Ta's site"}, "method": {"name": "DD-RSH-CAM supercell at one k-point, with the atoms held where r²SCAN left them after a search in PBEsol, and corrected for its size", "program": "VASP 6.6.1, with our DFT code for the band gap and the permittivities, and pydefect 0.10.1 for the correction", "known_error": "Seventeen donors' levels were 0.19 eV from measured ones on average, but the six deeper than 0.1 eV were 0.4 off and the worst 1.7."}, "notes": ["VASP then ran DD-RSH-CAM on five of the defect's structures and on the perfect cell, with the atoms held. Those are the states that were stable in r²SCAN or might become so, with any other spin that lay lowest in PBEsol but that neither of the two could hold, and the hybrid hasn't tested any other charge. The valence-band top is the perfect cell's highest level, moved by r²SCAN's step from its k-point to the true top, and the gap of 4.2 eV is DD-RSH-CAM's by our DFT code. These values leave out spin–orbit coupling, which narrows the ground state's gap by 0.06 eV. DD-RSH-CAM's share of exact exchange falls from 100% at short range to 17% at long range, which is the inverse of the crystal's electronic permittivity, and is half way between at 0.3 Å. Where a band edge is made of d levels whose shell isn't full, DD-RSH-CAM's gap can be far too wide: by 1 to 3 eV in the monoxides from MnO to NiO (Liu et al., 2020, J. Phys.: Condens. Matter 32, 015502). In our tests it is 0.7 eV too wide in TiO₂, whose shell is empty, and in LiCoO₂, whose cobalt has no moment, it is 6.5 eV where HSE06 gives 4.2.", "Where W has a partly filled d or f shell, its levels are less sure, since its structures and spins come from semilocal functionals, and a hybrid too can misplace such a shell.", "Each charge's spin was chosen at a k-point that splits degenerate levels, and in PBEsol unless another came close there, so a higher one may be the true one. Only the nearest neighbours are listed, so longer bonds may be left out.", "Spin–orbit coupling is left out, though it is strong in the 5d shell of W, so any level or spin that involves that shell is less sure.", "The remaining notes are on the crystal's structure and ground state.", "r²SCAN puts Cu's and Ag's filled d levels too high, so such a compound's gap is typically 0.8 to 1.5 eV too narrow, and can close."], "caution": "Some of these results are doubtful; see the notes after them.", "structure": {"cell": {"a": 5.522, "c": 13.763}, "sites": [["Ag", "6a", 0, 0, 0.25], ["Ta", "6b", 0, 0, 0], ["O", "18e", 0.442, 0, 0.25]], "relaxed_in": "r²SCAN", "starting_structure": "a calculated one from the Materials Project"}, "values": {"host_band_gap_eV": 4.24, "stable_charges": [1, 0, -1, -2], "transition_levels": [{"charges": "+1/0", "above_valence_band_eV": 3.19, "below_conduction_band_eV": 1.06}, {"charges": "0/-1", "above_valence_band_eV": 3.46, "below_conduction_band_eV": 0.79}, {"charges": "-1/-2", "above_valence_band_eV": 3.62, "below_conduction_band_eV": 0.62}]}, "ground_state": {"method": "r²SCAN", "program": "our DFT code", "energy_above_hull_meV_per_atom": 0, "magnetic_order": "none"}, "notes_on_the_results": {"notes": ["Charges from +1 to −3 were calculated, in a supercell of 60 atoms whose images lie 9.6 Å apart. There, at one mean-value k-point, away from Γ, VASP relaxed 18 defect structures with PBEsol, and then, with r²SCAN, the best at each charge that the defect held. A relaxation stops, often at its first step in the second functional, once it is predicted to gain under 4 meV more in the first or 8 meV in the second, and that gain is counted. One that runs out of steps may have up to 50 meV left. The size correction (after Kumagai and Oba) uses a static permittivity taken as over 200. In our DFT code's perturbation theory with r²SCAN a polar vibration is too near zero in frequency to fix the permittivity, and that vibration is taken as real and very soft.", "As the Fermi level rises through the gap, the defect's charge goes from +1 to 0, then −1, then −2. (+1/0) lies 3.19 eV above the valence-band top and 1.06 eV below the conduction-band bottom. (0/−1) lies 3.46 eV above the valence-band top and 0.79 eV below the conduction-band bottom. (−1/−2) lies 3.62 eV above the valence-band top and 0.62 eV below the conduction-band bottom.", "Counting from the valence-band top, the study from r²SCAN's energies, in HSE06's gap of 3.4 eV, has (+1/0) at 2.94 eV; (0/−2) at 3.16 eV. That puts (+1/0) 0.43 eV and (0/−2) 0.22 eV below HSE06's conduction-band bottom. That study's energy at a charge of 0 isn't plain r²SCAN's, whose self-interaction tends to spread a carrier. The trapped electron's energy is taken from its orbital, as calculated in the same structure without that carrier.", "At a charge of +1, it has 6 O at 1.92 to 1.94 Å, where Ta had 6 O at 1.99 Å. At a charge of 0, with one unpaired electron and 77% of the atoms' spin on one W, it has 6 O at 1.90 to 2.00 Å, where Ta had 6 O at 1.99 Å. At a charge of −1, with two unpaired electrons and 79% of the atoms' spin on one W, it has 6 O at 1.98 to 2.01 Å, where Ta had 6 O at 1.99 Å. At a charge of −2, with three unpaired electrons and 69% of the atoms' spin on one W, it has 6 O at 2.02 Å, where Ta had 6 O at 1.99 Å.", "At a charge of −2, DD-RSH-CAM leaves a force of 1.1 eV/Å, net of any in the perfect cell, on an atom, so that state might gain up to some tenths of an eV by relaxing. With self-interaction taken out, the study in r²SCAN traps an electron 0.43 eV from the conduction-band bottom, at a charge of 0. Methods can differ by half an eV or more on such a carrier, even on one structure.", "The charge −1 is stable by only 0.08 eV, which is within this method's error, so it may not be stable at all."]}, "run_times": {"this_property": ["Our DFT code, r²SCAN DFPT permittivity and Born charges with their ground state (10 atoms, 5×5×5 k-mesh, further k-points of its own for the field's response): 16 s on 16 vCPUs (AMD EPYC).", "Our DFT code, RPA@r²SCAN dielectric matrix at one q-point with its ground state (10 atoms, 4 k-points, 1,087 empty bands, 150 eV screening cutoff): 7 s on 16 vCPUs (AMD EPYC).", "Our DFT code, DD-RSH-CAM single point (10 atoms, 4×4×4 k-mesh): 22 s on 16 vCPUs (AMD EPYC).", "Our DFT code, DD-RSH-CAM's screened stand-in single point with band energies (10 atoms, 4×4×4 k-mesh, bands at 2 k-points): 25 s on 16 vCPUs (AMD EPYC).", "Our DFT code, HSE06 single point with band energies (10 atoms, 4×4×4 k-mesh, bands at 2 k-points): 22 s on 16 vCPUs (AMD EPYC).", "Our DFT code, r²SCAN single point with band energies (10 atoms, 196 k-points, bands at 4 k-points): 9 s on 4 vCPUs (AMD EPYC).", "Our DFT code, r²SCAN DFPT Γ-point phonons, permittivity and Born charges with their ground state (10 atoms, 5×5×5 k-mesh, further k-points of its own for the field's response): 20 s on 16 vCPUs (AMD EPYC).", "Our DFT code, r²SCAN DFPT Γ-point phonons with their ground state (10 atoms, 8×8×8 k-mesh): 35 s on 16 vCPUs (AMD EPYC).", "pydefect, finite-size charge corrections, 29 runs: 2 to 3 s each on 4 vCPUs, summing to 63 s.", "Its runs, timed or not, include those on the perfect crystal, and the semilocal search for the defect's structures."]}}